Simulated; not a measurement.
{"formula": "BaAu6In4", "space_group": "P-6", "property": "orbital make-up of the electronic states", "method": {"name": "r²SCAN, with Löwdin's projections of the states", "program": "our DFT code", "known_error": "In our tests on 61 crystals, our DFT code and VASP agreed within 0.05 eV on a centre and 1 point on a share nine times in ten, but another choice of orbitals often changes a share by 10 to 60% of itself, and typically moves a centre by 0.1 eV, or by 0.3 for an early metal's d and 0.7 for a metal's p."}, "notes": ["Our DFT code projects the states on free atoms' orbitals, made orthogonal by Löwdin's method, and our own script averages over energy, so counts and shares are approximate.", "A shell's centre is the mean energy of the middle 80% of its filled states, over all its element's atoms, and its marks are the means around their 10% and 90% points. Its count includes its share of the bonds, so a formally empty shell has one too.", "Energies are from the Fermi level, and states are counted down to −12 eV, or −17 for Ba 5p, In 5s and In 5p. A shell may have gaps between its marks, so its centre is a mean and needn't be a level. Weight in a distant band can pull a mark far out, and the centre too.", "Densities of states are of both spins, and are converged to about 5%, except beside narrow peaks and in dips. Those at the Fermi level are averaged over about 0.1 eV, so beside a steep edge they take in its tail.", "The rest of the states lies in shells that aren't named, such as most elements' outer s, or in no orbital, as between the atoms. Most metals' empty p shells aren't projected on, so their neighbours' counts and shares take in part of that weight.", "The empty d shell of Ba is projected on for the shares, and not for the counts.", "The d shell of Ba is wide enough to take in part of the neighbours' states, so its weight at the Fermi level can be too high.", "These states are calculated without spin–orbit coupling, which would split Au 5d, Ba 5p and In 5p."], "structure": {"cell": {"a": 7.848, "c": 4.626}, "sites": [["Ba", "1a", 0, 0, 0], ["Au", "3j", 0.4835, 0.0949, 0], ["Au", "3k", 0.1328, 0.4011, 0.5], ["In", "1c", "1/3", "2/3", 0], ["In", "3k", 0.4049, 0.2825, 0.5]], "relaxed_in": "r²SCAN", "starting_structure": "a calculated one from the Alexandria database"}, "values": {"filled_shells": {"Ba 5p": {"electrons_per_atom": 6.0, "centre_eV": -13.75, "lower_mark_eV": -13.8, "upper_mark_eV": -13.3}, "Au 5d": {"electrons_per_atom": 9.7, "centre_eV": -4.69, "lower_mark_eV": -6.0, "upper_mark_eV": -3.3}, "In 5s": {"electrons_per_atom": 1.4, "centre_eV": -5.56, "lower_mark_eV": -8.7, "upper_mark_eV": -1.1}, "In 5p": {"electrons_per_atom": 2.3, "centre_eV": -3.49, "lower_mark_eV": -7.4, "upper_mark_eV": -0.4}}, "states_at_the_fermi_level_per_eV_per_atom": 0.44, "mean_states_per_eV_per_atom_in_ranges_from_the_fermi_level": {"−1.5 to 0 eV": 0.35, "−0.3 to 0 eV": 0.43, "0 to 0.3 eV": 0.37, "0 to 1.5 eV": 0.32}, "shares_at_the_fermi_level_percent": {"In 5p": 45, "Ba 5d": 14, "Au 5d": 13, "In 5s": 11, "the rest": 18}, "states_at_the_fermi_level_per_eV_per_atom_of_its_element": {"Ba 5d": 0.68, "Au 5d": 0.11, "In 5s": 0.13, "In 5p": 0.54}}, "ground_state": {"method": "r²SCAN", "program": "our DFT code", "energy_above_hull_meV_per_atom": 34, "magnetic_order": "none"}, "notes_on_the_results": {"notes": ["Within 1.5 eV of the Fermi level the density of states, per eV and atom and averaged over about 0.1 eV, is highest (0.45) at −0.05 eV. Within 1.5 eV of the Fermi level it is lowest (0.25) at +1.35 eV."]}, "run_times": {"this_property": ["Our DFT code, r²SCAN single point with density of states, 2 runs (11 atoms, 288 k-points, 1,400-point k-mesh for the density of states): 49 to 53 s each on 16 vCPUs (AMD EPYC).", "Of these, the runs added for the analysis of the shells (methods run: r²SCAN) used 13 vCPU-minutes.", "Of these, the runs added for the analysis of the Fermi level (methods run: r²SCAN) used 14 vCPU-minutes.", "A calculation may also rest on runs that weren't added for it."]}}